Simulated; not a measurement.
{"formula": "K3Sm3HfS8", "space_group": "R-3m", "property": "orbital make-up of the electronic states", "method": {"name": "r²SCAN+rVV10, with Löwdin's projections of the states", "program": "our DFT code", "known_error": "In our tests on 61 crystals, our DFT code and VASP agreed within 0.05 eV on a centre and 1 point on a share nine times in ten, but another choice of orbitals often changes a share by 10 to 60% of itself, and typically moves a centre by 0.1 eV, or by 0.3 for an early metal's d and 0.7 for a metal's p."}, "notes": ["Our DFT code projects the states on free atoms' orbitals, made orthogonal by Löwdin's method, and our own script averages over energy, so counts and shares are approximate.", "A shell's centre is the mean energy of the middle 80% of its filled states, over all its element's atoms, and its marks are the means around their 10% and 90% points. Its count includes its share of the bonds, so a formally empty shell has one too.", "Energies are from the valence-band top, and states are counted down to −17 eV. A shell may have gaps between its marks, so its centre is a mean and needn't be a level. Weight in a distant band can pull a mark far out, and the centre too.", "The shares of the highest filled and the lowest empty state are means over any states that are degenerate with them. Those within 0.3 eV can differ, since a flatter band nearby can outweigh that state.", "The rest of the states lies in shells that aren't named, such as most elements' outer s, or in no orbital, as between the atoms. Most metals' empty p shells aren't projected on, so their neighbours' counts and shares take in part of that weight.", "The d shell of Sm is wide enough to take in part of the neighbours' states, so its weight in the filled states can be too high.", "These states are calculated without spin–orbit coupling, which would split Hf 5d.", "The remaining notes are on the crystal's structure and ground state.", "Sm is calculated as trivalent, with its 4f electrons held in the core, so their moment and levels are left out. Its PAW file is pslibrary's, regenerated with an added f projector that was set by agreement with VASP.", "Sm's empty 4f level may really lie below the conduction band, and narrow the gap.", "The gap in r²SCAN+rVV10 is usually too narrow, unless a real 4f level lies inside it.", "The ground state's values with spin–orbit coupling are our DFT code's without it, plus the changes that VASP finds in r²SCAN, since our DFT code can't add it with our PAW files that hold 4f electrons in the core."], "values": {"filled_shells": {"K 3p": {"electrons_per_atom": 6.0, "centre_eV": -12.69, "lower_mark_eV": -12.9, "upper_mark_eV": -12.3}, "Sm 5d": {"electrons_per_atom": 1.8, "centre_eV": null, "lower_mark_eV": null, "upper_mark_eV": -1.1}, "Hf 5d": {"electrons_per_atom": 2.5, "centre_eV": null, "lower_mark_eV": null, "upper_mark_eV": -1.6}, "S 3p": {"electrons_per_atom": 4.9, "centre_eV": -1.54, "lower_mark_eV": -2.7, "upper_mark_eV": -0.4}}, "shares_within_0.3_eV_of_the_valence_band_top_percent": {"S 3p": 96, "Sm 5d": 2, "the rest": 2}, "shares_within_0.3_eV_of_the_conduction_band_bottom_percent": {"Sm 5d": 51, "Hf 5d": 27, "S 3p": 12, "the rest": 10}, "shares_of_the_highest_filled_state_percent": {"S 3p": 98, "the rest": 2}, "shares_of_the_lowest_empty_state_percent": {"Sm 5d": 53, "Hf 5d": 26, "S 3p": 10, "the rest": 11}}, "structure": {"cell": {"a": 8.016, "c": 22.155}, "sites": [["K", "9d", 0.5, 0, 0.5], ["Sm", "9e", 0.5, 0, 0], ["Hf", "3a", 0, 0, 0], ["S", "6c", 0, 0, 0.2638], ["S", "18h", 0.1544, 0.8456, 0.0653]], "relaxed_in": "r²SCAN+rVV10", "starting_structure": "a calculated one from the Alexandria database"}, "ground_state": {"method": "r²SCAN+rVV10", "program": "our DFT code", "energy_above_hull_meV_per_atom": 16, "magnetic_order_without_4f_moments": "none"}, "notes_on_the_results": {"notes": ["Part of Sm 5d lies far down, among the s bands, which pull its lower mark down to −11.1 eV, and can pull its centre too, which comes out at −2.87 eV, so neither is given as a value.", "Part of Hf 5d lies far down, among the s bands, which pull its lower mark down to −10.5 eV, and can pull its centre too, which comes out at −2.99 eV, so neither is given as a value.", "The highest energy at which K 3p holds most of the states is −12.57 eV, and the next band begins 0.45 eV above that."]}, "run_times": {"this_property": ["Our DFT code, r²SCAN+rVV10 single point with density of states (15 atoms, 4×4×4 k-mesh, 9×9×9 k-mesh for the density of states): 40 s on 16 vCPUs (Intel Xeon)."]}}